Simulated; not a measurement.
{"material": "amorphous SiO₂/largely crystalline HfO₂ with an oxide layer of 75% Lu and 25% Ca", "family": "dipole layers between amorphous silica and largely crystalline hafnia", "design": {"dopant": "Ca", "codopant": "Lu", "share": 75}, "added_cations_1e14_per_cm2": {"Ca": 1.81, "Lu": 5.44}, "method": "Learned potentials made this structure. NEP89 quenched the two films, and PET-MAD relaxed them, and then, with every mass set to 25 u, melted the middle of the stack at 5000 K, held it at 3200 K for 4.5 ps, cooled it to 1400 K in 9 ps and then to 100 K, and relaxed it. r²SCAN at 500 eV (PAW, Γ point, dipole correction) then relaxed it for up to 12 steps, towards 0.12 eV/Å. Atoms tagged 0 stayed where the potentials put them, and those tagged 2 moved as one body. The undoped stacks' and crystalline oxides' values were calculated beforehand in the DFT code, with the same PAW files. A threshold shift is the vacuum step of a blank, which is the same stack with a layer of HfO₂, less this stack's.", "check_against_measurements": "This method missed its check: for six elements, differences between mean shifts were 0.32 V off, where 0.25 was allowed and predicting no change gives 0.44. That supports a large change's direction, and not its size. The other quantities are unchecked. No measured shift was compared for Ca. No measured shift was compared for Lu.", "limits": "There is no silicon channel, gate metal or fixed charge, and the layer was put at the interface by hand. The potentials have no explicit long-range electrostatics. PET-MAD's energies favour large dipoles more than r²SCAN's do, so it probably exaggerates differences between layers. The slab's free faces can set its gap. The melt's height is fixed by an assumed volume for each oxide, which the added thickness mostly repeats.", "note": "This is one small glass. Its step scatters from glass to glass by 0.6 to 1.2 V, depending on the layer, so only the mean of many is a prediction. A state's shares are as the DFT code divides it among the atoms, and another division would give other shares.", "zero_of_the_shifts": "The blank only adds HfO₂ to HfO₂, which should shift nothing, yet its vacuum step lies 0.26 ± 0.05 V from that of the stack with no layer, for an unknown cause. So the zero of these shifts is unsure by about that much, and those from the blank were mostly more negative than the measured ones.", "threshold_shift_of_all_cells_V": {"mean": -0.442, "standard_error": 0.078, "cells": 128, "mean_from_the_stack_with_no_layer": -0.178}, "r2SCAN": {"vacuum_step_hafnia_less_silica_eV": -0.668, "slab_gap_eV": 3.984, "highest_filled_state_shares": {"O": 0.93, "Si": 0.0, "Hf": 0.04, "Ca": 0.0, "Lu": 0.04}, "lowest_empty_state_shares": {"O": 0.41, "Si": 0.01, "Hf": 0.55, "Ca": 0.0, "Lu": 0.02}, "threshold_shift_V": -0.434, "largest_force_left_eV_per_angstrom": 0.115, "dopants": {"Ca": {"effective_coordination_number": 3.82, "oxygen_bond_angstrom": 2.286, "share_of_its_oxygens_on_Si": 0.86, "share_of_its_oxygens_on_Hf": 0.14}, "Lu": {"effective_coordination_number": 5.1, "oxygen_bond_angstrom": 2.184, "share_of_its_oxygens_on_Si": 0.42, "share_of_its_oxygens_on_Hf": 0.69}}, "Si_O_Si_bridges": 40, "oxygens_on_one_Si": 16, "O_O_bonds": 0}, "structure_from_the_learned_potentials": {"cell_angstrom": [10.5, 10.5, 29.0], "elements": "O Si O Si O O Si Si O Si O Si O O O O Si O O O O Si Si O O O Si O O O O O Si O O O O Si O O O O Si O O Si Si Si O O O Si O O Si O O O O O O Si Si O O O O O Si Si Si Si O O O O O Hf O Hf O Hf O O O O Hf O O O Hf O O O Hf Hf O O O O O Hf O O O Hf O O O O O Hf Hf Hf Hf Hf Hf O O Hf O O O O Hf Hf O Hf O O Hf O Hf O O O O Hf Hf Hf O O O O Ca O Lu Lu O O O Lu O Ca O O O O O Lu O Lu Lu", "tags": "1100011110000011101010000110011010101000100101000000110010011111111111001212111211112212122112111112212212221221121221222122121222221111221212111111111111111111111", "positions_angstrom": [[5.426, 8.858, 13.113], [7.25, 3.838, 10.934], [5.775, 4.204, 5.656], [0.482, 7.724, 6.299], [7.397, 4.171, 7.666], [2.855, 3.511, 10.064], [5.066, 10.347, 13.724], [4.518, 8.025, 12.052], [6.525, 3.542, 12.347], [7.151, 4.893, 6.219], [1.87, 5.605, 8.534], [2.647, 4.184, 8.545], [4.549, 8.046, 6.557], [10.038, 4.964, 7.531], [6.886, 2.632, 9.822], [9.846, 5.975, 12.644], [6.388, 6.664, 9.902], [0.224, 9.252, 5.755], [7.688, 7.613, 9.725], [6.677, 8.81, 7.67], [6.844, 10.152, 10.001], [1.114, 0.074, 6.207], [10.056, 5.0, 5.899], [2.691, 8.866, 8.46], [0.391, 0.531, 7.576], [6.429, 2.833, 15.019], [2.02, 9.836, 14.507], [0.072, 7.45, 7.875], [1.223, 1.496, 5.426], [9.996, 5.874, 9.942], [9.877, 10.36, 12.02], [8.544, 4.627, 5.395], [2.34, 8.797, 10.059], [0.797, 4.043, 5.419], [0.876, 0.52, 14.35], [3.434, 2.932, 5.71], [8.26, 0.78, 14.101], [5.918, 7.465, 7.188], [4.088, 4.281, 7.809], [10.306, 6.548, 5.417], [6.57, 5.342, 14.589], [8.363, 1.619, 7.761], [0.286, 5.98, 8.555], [0.928, 4.443, 11.489], [2.669, 10.062, 6.261], [7.025, 3.901, 13.933], [9.507, 0.617, 8.383], [7.537, 9.067, 9.016], [5.611, 6.534, 8.48], [2.092, 7.518, 6.247], [8.942, 9.605, 8.488], [4.738, 3.371, 6.613], [8.861, 3.833, 11.098], [9.836, 1.203, 9.864], [7.131, 2.637, 8.15], [1.788, 3.089, 7.673], [0.246, 4.825, 17.976], [5.706, 2.26, 7.383], [6.842, 6.506, 6.251], [1.363, 3.145, 15.217], [1.467, 10.144, 10.274], [0.372, 0.582, 10.99], [2.55, 4.022, 14.381], [6.812, 5.195, 10.292], [2.861, 3.405, 12.857], [3.758, 9.099, 10.938], [5.492, 7.215, 11.074], [1.643, 7.51, 10.622], [2.017, 3.263, 11.481], [9.925, 5.056, 11.333], [1.808, 2.898, 6.035], [3.081, 8.616, 6.895], [1.638, 5.362, 14.175], [2.071, 8.978, 23.601], [8.899, 5.359, 19.849], [5.572, 8.976, 23.597], [7.222, 10.498, 17.824], [9.202, 9.542, 18.147], [9.191, 0.13, 19.813], [3.822, 2.579, 23.163], [5.522, 0.833, 12.522], [2.203, 9.72, 18.066], [9.362, 10.492, 16.295], [8.598, 3.739, 13.762], [3.824, 4.048, 21.772], [7.324, 4.047, 21.781], [7.218, 1.554, 19.361], [2.08, 6.535, 23.546], [2.076, 2.859, 19.645], [0.321, 4.051, 21.784], [7.321, 2.574, 23.168], [5.658, 2.648, 19.732], [5.759, 0.109, 15.176], [9.071, 6.534, 23.552], [4.004, 6.584, 19.452], [8.795, 4.145, 17.761], [0.505, 8.596, 18.402], [2.134, 5.727, 19.794], [8.558, 7.774, 18.68], [2.075, 3.727, 23.593], [7.326, 1.322, 21.582], [7.341, 1.155, 15.811], [3.83, 6.576, 21.587], [0.314, 1.325, 21.586], [4.018, 5.521, 17.801], [5.574, 5.166, 22.069], [0.319, 9.297, 21.787], [7.325, 6.575, 21.59], [7.148, 2.591, 17.514], [3.82, 9.296, 21.78], [9.07, 3.726, 23.601], [0.444, 1.767, 19.623], [3.957, 1.696, 19.415], [3.823, 7.828, 23.174], [0.281, 1.553, 15.947], [0.321, 7.83, 23.181], [9.072, 5.167, 22.077], [9.383, 2.9, 16.209], [5.573, 1.283, 23.533], [7.322, 7.827, 23.177], [3.821, 1.322, 21.581], [5.658, 0.112, 19.91], [7.324, 9.294, 21.783], [5.573, 6.532, 23.547], [7.388, 6.772, 15.776], [0.32, 2.579, 23.171], [4.005, 0.231, 17.956], [5.573, 10.41, 22.064], [0.324, 6.577, 21.595], [9.07, 8.978, 23.605], [2.07, 10.414, 22.07], [5.569, 3.724, 23.594], [7.174, 6.452, 19.441], [3.496, 8.277, 18.466], [3.846, 2.819, 17.757], [6.229, 7.975, 16.887], [2.07, 1.287, 23.538], [9.07, 10.414, 22.071], [5.465, 9.285, 18.201], [2.075, 5.167, 22.071], [9.147, 2.658, 19.231], [9.068, 1.284, 23.544], [1.176, 8.629, 13.81], [5.553, 5.368, 20.025], [4.89, 0.582, 10.458], [0.869, 1.029, 17.767], [9.578, 9.6, 14.071], [0.136, 6.565, 19.304], [3.419, 10.309, 13.867], [3.8, 4.154, 15.317], [5.732, 7.886, 19.607], [10.112, 4.713, 14.701], [9.029, 5.654, 16.207], [7.791, 0.918, 11.894], [3.519, 7.071, 12.783], [8.412, 8.03, 14.766], [2.122, 9.612, 16.091], [7.052, 5.326, 17.711], [2.017, 0.203, 19.92], [1.485, 6.887, 12.657], [1.289, 1.828, 11.51], [2.33, 4.281, 18.013], [5.324, 3.978, 16.794]]}, "structure_after_r2SCAN": {"cell_angstrom": [10.5, 10.5, 29.0], "elements": "O Si O Si O O Si Si O Si O Si O O O O Si O O O O Si Si O O O Si O O O O O Si O O O O Si O O O O Si O O Si Si Si O O O Si O O Si O O O O O O Si Si O O O O O Si Si Si Si O O O O O Hf O Hf O Hf O O O O Hf O O O Hf O O O Hf Hf O O O O O Hf O O O Hf O O O O O Hf Hf Hf Hf Hf Hf O O Hf O O O O Hf Hf O Hf O O Hf O Hf O O O O Hf Hf Hf O O O O Ca O Lu Lu O O O Lu O Ca O O O O O Lu O Lu Lu", "tags": "1100011110000011101010000110011010101000100101000000110010011111111111001212111211112212122112111112212212221221121221222122121222221111221212111111111111111111111", "positions_angstrom": [[5.527, 8.838, 12.975], [7.351, 3.828, 10.86], [5.775, 4.204, 5.656], [0.482, 7.724, 6.299], [7.397, 4.171, 7.666], [2.899, 3.467, 10.02], [5.13, 10.322, 13.572], [4.58, 7.953, 12.004], [6.594, 3.565, 12.248], [7.151, 4.893, 6.219], [1.87, 5.605, 8.534], [2.647, 4.184, 8.545], [4.549, 8.046, 6.557], [10.038, 4.964, 7.531], [6.923, 2.611, 9.798], [9.891, 5.874, 12.648], [6.424, 6.621, 9.887], [0.224, 9.252, 5.755], [7.677, 7.633, 9.747], [6.677, 8.81, 7.67], [6.823, 10.171, 9.946], [1.114, 0.074, 6.207], [10.056, 5.0, 5.899], [2.691, 8.866, 8.46], [0.391, 0.531, 7.576], [6.523, 2.719, 14.835], [2.048, 9.929, 14.263], [0.072, 7.45, 7.875], [1.223, 1.496, 5.426], [10.001, 5.89, 9.94], [9.917, 10.243, 11.833], [8.544, 4.627, 5.395], [2.387, 8.804, 10.063], [0.797, 4.043, 5.419], [0.906, 0.587, 13.969], [3.434, 2.932, 5.71], [8.167, 0.573, 13.837], [5.918, 7.465, 7.188], [4.088, 4.281, 7.809], [10.306, 6.548, 5.417], [6.767, 5.241, 14.49], [8.363, 1.619, 7.761], [0.286, 5.98, 8.555], [1.031, 4.492, 11.41], [2.669, 10.062, 6.261], [7.161, 3.806, 13.81], [9.507, 0.617, 8.383], [7.537, 9.067, 9.016], [5.611, 6.534, 8.48], [2.092, 7.518, 6.247], [8.942, 9.605, 8.488], [4.738, 3.371, 6.613], [8.963, 3.775, 11.008], [9.886, 1.221, 9.827], [7.131, 2.637, 8.15], [1.788, 3.089, 7.673], [0.451, 4.612, 17.741], [5.706, 2.26, 7.383], [6.842, 6.506, 6.251], [1.708, 3.018, 15.26], [1.66, 10.245, 10.295], [0.432, 0.584, 10.936], [2.74, 3.947, 14.291], [6.985, 5.174, 10.162], [2.96, 3.327, 12.764], [3.862, 8.991, 10.846], [5.505, 6.996, 11.11], [1.606, 7.577, 10.645], [2.058, 3.255, 11.429], [9.985, 5.021, 11.301], [1.808, 2.898, 6.035], [3.081, 8.616, 6.895], [1.751, 5.234, 14.108], [2.247, 8.862, 23.306], [9.086, 5.311, 19.543], [5.747, 8.86, 23.302], [7.367, 10.395, 17.524], [9.391, 9.478, 17.833], [9.275, -0.018, 19.554], [3.998, 2.462, 22.868], [5.556, 0.83, 12.386], [2.314, 9.621, 17.871], [9.48, 10.417, 15.96], [8.719, 3.537, 13.632], [4.0, 3.932, 21.477], [7.5, 3.931, 21.486], [7.388, 1.425, 19.108], [2.256, 6.419, 23.25], [2.259, 2.72, 19.241], [0.497, 3.935, 21.489], [7.497, 2.458, 22.872], [5.841, 2.545, 19.452], [5.749, 0.061, 15.054], [9.247, 6.418, 23.257], [4.158, 6.468, 19.154], [8.967, 4.03, 17.572], [0.651, 8.417, 18.104], [2.318, 5.588, 19.508], [8.59, 7.714, 18.155], [2.251, 3.61, 23.298], [7.501, 1.206, 21.286], [7.424, 1.025, 15.594], [4.006, 6.46, 21.291], [0.49, 1.209, 21.291], [4.207, 5.399, 17.529], [5.75, 5.049, 21.774], [0.495, 9.18, 21.492], [7.5, 6.458, 21.295], [7.39, 2.496, 17.27], [3.996, 9.18, 21.485], [9.245, 3.609, 23.306], [0.576, 1.733, 19.385], [4.144, 1.584, 19.127], [3.999, 7.711, 22.878], [0.546, 1.366, 15.781], [0.497, 7.714, 22.885], [9.247, 5.05, 21.781], [9.683, 2.766, 16.045], [5.749, 1.166, 23.238], [7.498, 7.71, 22.882], [3.996, 1.205, 21.286], [5.812, 0.012, 19.614], [7.5, 9.178, 21.487], [5.749, 6.416, 23.251], [7.56, 6.688, 15.671], [0.496, 2.462, 22.876], [4.11, 0.102, 17.693], [5.748, 10.294, 21.768], [0.5, 6.461, 21.3], [9.245, 8.861, 23.31], [2.246, 10.297, 21.774], [5.745, 3.608, 23.298], [7.344, 6.41, 19.177], [3.594, 8.14, 18.136], [4.098, 2.666, 17.442], [6.22, 7.879, 16.541], [2.246, 1.17, 23.242], [9.246, 10.298, 21.775], [5.587, 9.183, 17.884], [2.25, 5.051, 21.776], [9.272, 2.584, 19.091], [9.244, 1.167, 23.249], [1.241, 8.605, 13.796], [5.742, 5.289, 19.731], [4.838, 0.558, 10.381], [0.71, 0.71, 17.679], [9.605, 9.521, 13.878], [0.383, 6.397, 18.993], [3.473, 10.262, 13.623], [4.034, 4.178, 15.125], [5.865, 7.804, 19.299], [10.252, 4.493, 14.615], [9.226, 5.526, 16.047], [7.824, 0.896, 11.71], [3.539, 7.084, 12.782], [8.56, 7.92, 14.623], [2.067, 10.062, 15.88], [7.224, 5.242, 17.486], [2.198, 0.087, 19.655], [1.515, 6.836, 12.656], [1.218, 1.894, 11.488], [2.548, 4.109, 17.547], [5.575, 3.9, 16.594]]}, "run_times": ["melt and quench of 2 cells with the learned potential PET-MAD, 64 runs (163 atoms): 2,431 to 6,362 s each on 4 vCPUs (AMD EPYC, Intel Xeon).", "r²SCAN relaxation, 128 runs (163 atoms): 152 to 1,458 s each on 16 vCPUs (AMD EPYC, Intel Xeon).", "HSE06 single point, 4 runs (163 atoms): 861 to 1,273 s each on 16 vCPUs (AMD EPYC, Intel Xeon)."]}